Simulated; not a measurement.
{"formula": "BaNi2Sb2", "space_group": "I4/mmm", "property": "orbital make-up of the electronic states", "method": {"name": "r²SCAN, with Löwdin's projections of the states", "program": "our DFT code", "known_error": "In our tests on 61 crystals, our DFT code and VASP agreed within 0.05 eV on a centre and 1 point on a share nine times in ten, but another choice of orbitals often changes a share by 10 to 60% of itself, and typically moves a centre by 0.1 eV, or by 0.3 for an early metal's d and 0.7 for a metal's p."}, "notes": ["Our DFT code projects the states on free atoms' orbitals, made orthogonal by Löwdin's method, and our own script averages over energy, so counts and shares are approximate.", "A shell's centre is the mean energy of the middle 80% of its filled states, over all its element's atoms, and its marks are the means around their 10% and 90% points. Its count includes its share of the bonds, so a formally empty shell has one too.", "Energies are from the Fermi level, and states are counted down to −12 eV, or −17 for Ba 5p, Sb 5s and Sb 5p. A shell may have gaps between its marks, so its centre is a mean and needn't be a level. Weight in a distant band can pull a mark far out, and the centre too.", "Densities of states are of both spins, and are converged to about 5%, except beside narrow peaks and in dips. Those at the Fermi level are averaged over about 0.1 eV, so beside a steep edge they take in its tail.", "The rest of the states lies in shells that aren't named, such as most elements' outer s, or in no orbital, as between the atoms. Most metals' empty p shells aren't projected on, so their neighbours' counts and shares take in part of that weight.", "The empty d shell of Ba is projected on for the shares, and not for the counts.", "The d shell of Ba is wide enough to take in part of the neighbours' states, so its weight at the Fermi level can be too high.", "These states are calculated without spin–orbit coupling, which would split Ba 5p and Sb 5p."], "structure": {"cell": {"a": 4.51, "c": 11.284}, "sites": [["Ba", "2a", 0, 0, 0], ["Ni", "4d", 0, 0.5, 0.25], ["Sb", "4e", 0, 0, 0.3512]], "relaxed_in": "r²SCAN", "starting_structure": "a calculated one from the Open Quantum Materials Database"}, "values": {"filled_shells": {"Ba 5p": {"electrons_per_atom": 6.0, "centre_eV": -13.62, "lower_mark_eV": -13.9, "upper_mark_eV": -12.9}, "Ni 3d": {"electrons_per_atom": 9.0, "centre_eV": -1.74, "lower_mark_eV": -3.1, "upper_mark_eV": -0.7}, "Sb 5s": {"electrons_per_atom": 1.7, "centre_eV": -9.86, "lower_mark_eV": -10.9, "upper_mark_eV": -6.1}, "Sb 5p": {"electrons_per_atom": 4.0, "centre_eV": -3.35, "lower_mark_eV": -5.3, "upper_mark_eV": -0.9}}, "states_at_the_fermi_level_per_eV_per_atom": 0.54, "mean_states_per_eV_per_atom_in_ranges_from_the_fermi_level": {"−1.5 to 0 eV": 1.1, "−0.3 to 0 eV": 0.69, "0 to 0.3 eV": 0.52, "0 to 1.5 eV": 0.44}, "shares_at_the_fermi_level_percent": {"Ni 3d": 46, "Sb 5p": 28, "Ba 5d": 17, "Sb 5s": 3, "the rest": 6}, "states_at_the_fermi_level_per_eV_per_atom_of_its_element": {"Ba 5d": 0.47, "Ni 3d": 0.63, "Sb 5s": 0.036, "Sb 5p": 0.38}}, "ground_state": {"method": "r²SCAN", "program": "our DFT code", "energy_above_hull_meV_per_atom": 20, "magnetic_order": "none"}, "notes_on_the_results": {"notes": ["Within 1.5 eV of the Fermi level the density of states, per eV and atom and averaged over about 0.1 eV, is highest (3.67) at the lower end of that range. Within 1.5 eV of the Fermi level it is lowest (0.32) at +1.30 eV.", "The remaining notes are on the crystal's structure and ground state.", "The crystal lies 20 meV per atom above another structure of this formula, one built by analogy with a form of BaNi₂As₂, in space group C2/m."]}, "run_times": {"this_property": ["Our DFT code, r²SCAN single point with density of states, 2 runs (5 atoms, 9×9×9 k-mesh, 16×16×16 k-mesh for the density of states): 35 to 36 s each on 4 vCPUs (AMD EPYC).", "Of these, the runs added for the analysis of the shells (methods run: r²SCAN) used 2.3 vCPU-minutes.", "Of these, the runs added for the analysis of the Fermi level (methods run: r²SCAN) used 2.4 vCPU-minutes.", "A calculation may also rest on runs that weren't added for it."]}}